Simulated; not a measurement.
{"formula": "YCdCr2O8", "space_group": "I-4m2", "property": "electric field gradients and quadrupole couplings", "method": {"name": "r²SCAN+U (U = 1 eV on Cr)", "program": "dft", "known_error": "In our tests on 74 crystals, none a known magnet or with a U, 83 quadrupole couplings lay typically 10% from the measured ones, but small ones can be far off, and in four salts with nearly degenerate d orbitals Fe's Mössbauer splittings were mostly 1.6 to 3 times too large."}, "notes": ["The gradients are for atoms at rest. Vzz is the tensor's principal value of largest size. A coupling is the size of eQVzz/h, for the isotope's tabulated quadrupole moment Q (Stone, IAEA, INDC(NDS)-0833, 2021). A site's number counts its element's sites in the structure's order.", "The gradients are those of the magnetic state, whose order, uneven filling of the orbitals or slight distortion can give a site a gradient or an asymmetry that the structure's symmetry forbids. Where it makes a site's atoms differ, the largest is given. An NQR line leaves out the hyperfine field of that order, which would split it.", "The remaining notes are on the crystal's structure and ground state.", "r²SCAN+U can choose the wrong magnetic order, or give one to a crystal that really has none."], "caution": "The crystal's structure or ground state is in some doubt; see the notes after the results.", "values": {"sites": {"Y": {"Vzz_1e21_V_per_m2": 6.65, "asymmetry": 0.0}, "Cd": {"Vzz_1e21_V_per_m2": -0.54, "asymmetry": 0.0}, "Cr1": {"Vzz_1e21_V_per_m2": -3.28, "asymmetry": 0.0, "isotope": "53Cr", "quadrupole_coupling_size_MHz": 11.9, "highest_NQR_line_MHz": 5.95}, "Cr2": {"Vzz_1e21_V_per_m2": -10.1, "asymmetry": 0.0, "isotope": "53Cr", "quadrupole_coupling_size_MHz": 36.7, "highest_NQR_line_MHz": 18.4}, "O1": {"Vzz_1e21_V_per_m2": 4.22, "asymmetry": 0.38, "Vzz_axis": "towards a neighbouring Cr", "isotope": "17O", "quadrupole_coupling_size_MHz": 2.61, "highest_NQR_line_MHz": 0.763}, "O2": {"Vzz_1e21_V_per_m2": 3.81, "asymmetry": 0.59, "Vzz_axis": "towards a neighbouring Cr", "isotope": "17O", "quadrupole_coupling_size_MHz": 2.36, "highest_NQR_line_MHz": 0.669}}}, "structure": {"cell": {"a": 7.112, "c": 6.234}, "sites": [["Y", "2a", 0, 0, 0], ["Cd", "2c", 0, 0.5, 0.25], ["Cr", "2b", 0, 0, 0.5], ["Cr", "2d", 0, 0.5, 0.75], ["O", "8i", 0.1803, 0, 0.6654], ["O", "8i", 0.3114, 0, 0.0855]], "relaxed_in": "r²SCAN+U (U = 1 eV on Cr)", "starting_structure": "a calculated one from the Alexandria database"}, "ground_state": {"method": "r²SCAN+U", "program": "dft", "energy_above_hull_meV_per_atom": 26, "magnetic_order": "ferromagnetic", "kind_of_order_is_decided_in_this_method": false}, "notes_on_the_results": {"notes": ["By Löwdin's projections, O1's p orbital along the axis of Vzz holds 1.52 electrons, and the two across it 1.63 each on average; O2's p orbital along the axis of Vzz holds 1.54 electrons, and the two across it 1.68 each on average. These counts move charge from anions to cations, so they compare only between sites with like neighbours, and to about 0.03 electron. In our tests an imbalance of under 0.2 electron followed the gradient poorly.", "At Y, Cd, Cr1 and Cr2, a coarser mesh of k-points may change the gradient by up to a quarter, or by 0.04 × 10²¹ V/m² where it is small.", "The remaining notes are on the crystal's structure and ground state.", "The magnetic order is undecided, since the lowest states are too close to rank with confidence.", "The gap depends on the order: in r²SCAN+U and on the same k-points, another state, with opposed spins and no net moment, has a gap of 0.26 eV.", "The Cr ions lie on a symmetry axis and, by a rough count from the net moment, may have their d level partly filled, and no run started from a Jahn–Teller distortion that alternates from ion to ion. So r²SCAN+U could have missed a gap that needs such a distortion, or an order of the orbitals or charges.", "The electrons with a U may settle in several states, and this is the lowest that a search found in this cell.", "The crystal comes out as a metal with its U, which suits insulators: a U favours moments, and an order of charges or orbitals that would open a gap can be missed."]}, "run_times": {"this_property": ["r²SCAN+U single point with electric field gradients, 2 runs (12 atoms, spin-polarised): 42 s (576 k-points) and 54 s (11×11×11 k-mesh) on 16 vCPUs (Intel Xeon).", "r²SCAN+U single point (12 atoms, 576 k-points, spin-polarised): 46 s on 16 vCPUs (Intel Xeon).", "Together these used 38 vCPU-minutes."]}}